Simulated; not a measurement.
{"material": "amorphous SiO₂/largely crystalline HfO₂ with an oxide layer of 75% Tm and 25% C", "family": "dipole layers between amorphous silica and largely crystalline hafnia", "design": {"dopant": "Tm", "codopant": "C", "share": 25}, "added_cations_1e14_per_cm2": {"C": 1.81, "Tm": 5.44}, "method": "Learned potentials made this structure. NEP89 quenched the two films, and PET-MAD relaxed them, and then, with every mass set to 25 u, melted the middle of the stack at 5000 K, held it at 3200 K for 4.5 ps, cooled it to 1400 K in 9 ps and then to 100 K, and relaxed it. r²SCAN in our DFT code at 500 eV (PAW, Γ point, dipole correction) then relaxed it for up to 12 steps, towards 0.12 eV/Å. Atoms tagged 0 stayed where the potentials put them, and those tagged 2 moved as one body. The undoped stacks' and crystalline oxides' values were calculated beforehand in our DFT code, with the same PAW files. A threshold shift is the vacuum step of a blank, which is the same stack with a layer of HfO₂, less this stack's. The learned potential is poor for open 4f shells, so it melted Lu in place of Tm, and only the DFT relaxation tells the two apart. There Tm is trivalent, with its 4f electrons held in the core, so their levels are left out of the gap. In trials with C alone, no chain of bonds joined the silica to the hafnia in 12 of 16 cells. The shift of such a cell is that of two separate faces with the oxide between them, and not of a bonded gate stack. About half of the carbon was free CO₂.", "check_against_measurements": "This method missed its check: for six elements, differences between mean shifts were 0.32 V off, where 0.25 was allowed and predicting no change gives 0.44. That supports a large change's direction, and not its size. The other quantities are unchecked. No measured shift was compared for C. No measured shift was compared for Tm.", "limits": "There is no silicon channel, gate metal or fixed charge, and the layer was put at the interface by hand. The potentials have no explicit long-range electrostatics. PET-MAD's energies favour large dipoles more than r²SCAN's do, so it probably exaggerates differences between layers. The slab's free faces can set its gap. The melt's height is fixed by an assumed volume for each oxide, which the added thickness mostly repeats.", "note": "This is one small glass. Its step scatters from glass to glass by 0.6 to 1.2 V, depending on the layer, so only the mean of many is a prediction. A state's shares are as our DFT code divides it among the atoms, and another division would give other shares.", "caution": "Some of these results are doubtful; see the notes after them.", "zero_of_the_shifts": "The blank only adds HfO₂ to HfO₂, which should shift nothing, yet its vacuum step lies 0.26 ± 0.05 V from that of the stack with no layer, for an unknown cause. So the zero of these shifts is unsure by about that much, and those from the blank were mostly more negative than the measured ones.", "threshold_shift_of_all_cells_V": {"mean": -0.318, "standard_error": 0.092, "cells": 124, "mean_from_the_stack_with_no_layer": -0.047}, "r2SCAN": {"vacuum_step_hafnia_less_silica_eV": -3.151, "slab_gap_eV": 2.234, "highest_filled_state_shares": {"O": 0.95, "Si": 0.03, "Hf": 0.0, "C": 0.0, "Tm": 0.02}, "lowest_empty_state_shares": {"O": 0.46, "Si": 0.0, "Hf": 0.54, "C": 0.0, "Tm": 0.0}, "threshold_shift_V": 2.186, "largest_force_left_eV_per_angstrom": 0.241, "dopants": {"C": {"effective_coordination_number": 2.47, "oxygen_bond_angstrom": 1.217, "share_of_its_oxygens_on_Si": 0.0, "share_of_its_oxygens_on_Hf": 0.4}, "Tm": {"effective_coordination_number": 4.5, "oxygen_bond_angstrom": 2.15, "share_of_its_oxygens_on_Si": 0.43, "share_of_its_oxygens_on_Hf": 0.57}}, "Si_O_Si_bridges": 42, "oxygens_on_one_Si": 12, "O_O_bonds": 0}, "HSE06_on_that_structure": {"vacuum_step_hafnia_less_silica_eV": -3.393, "slab_gap_eV": 3.146}, "structure_from_the_learned_potentials": {"cell_angstrom": [10.5, 10.5, 29.0], "elements": "O Si Si Si O O O Si O O O O O O O Si O O Si Si O O Si O O Si O O Si O Si O Si O Si O O O Si O O O O O Si Si O O O Si O O O O Si O O Si O O O O O Si O Si O Si Si Si O O O O Hf O O O Hf Hf O Hf O Hf Hf O O Hf O O O O Hf O O O O Hf Hf O O O Hf O O Hf O O O O Hf O Hf Hf O O Hf Hf Hf O O O O O O O O O Hf O O Hf Hf Hf Hf O O O O Hf O O O O O C O Tm O O Tm O O O O O O C O Tm Tm O O Tm Tm", "tags": "000101011001010100111011011100010111100000010000100101010111101011000101121212111112222212121112122222221121222112121211212212111121221211222111111111111111111111111", "positions_angstrom": [[7.743, 0.365, 5.387], [9.655, 6.299, 8.006], [7.18, 1.645, 6.262], [10.274, 7.1, 10.725], [1.966, 5.513, 5.589], [2.742, 4.102, 9.418], [10.245, 7.582, 7.221], [2.085, 8.985, 10.082], [0.554, 8.476, 10.278], [6.762, 8.245, 5.192], [7.498, 1.3, 7.84], [10.195, 9.829, 13.119], [8.402, 5.485, 7.355], [5.216, 0.257, 11.668], [0.429, 5.288, 7.927], [9.391, 0.436, 12.297], [3.124, 0.401, 6.613], [3.268, 7.054, 7.351], [2.996, 7.563, 12.207], [8.689, 3.261, 13.389], [6.618, 5.957, 11.94], [9.973, 4.476, 5.635], [5.843, 5.208, 10.63], [3.383, 6.116, 12.671], [5.882, 6.712, 7.18], [0.365, 8.501, 13.729], [9.185, 7.436, 11.9], [7.116, 9.994, 9.928], [1.796, 0.036, 7.483], [5.55, 1.588, 6.062], [4.544, 6.226, 7.938], [2.99, 7.72, 10.586], [3.195, 3.532, 8.03], [9.28, 6.704, 9.494], [7.992, 3.212, 10.387], [9.939, 0.604, 10.77], [8.374, 3.872, 11.891], [1.057, 1.199, 8.378], [6.973, 10.341, 8.389], [4.412, 6.795, 5.053], [4.245, 4.676, 7.555], [9.366, 8.758, 5.201], [4.045, 2.17, 8.138], [4.816, 4.2, 11.399], [7.913, 9.271, 5.782], [8.308, 4.665, 5.958], [7.144, 5.593, 5.154], [2.264, 9.379, 8.529], [9.315, 2.767, 9.537], [2.872, 6.86, 5.773], [5.365, 10.351, 8.031], [5.067, 6.171, 9.532], [7.734, 9.245, 7.43], [2.649, 10.184, 11.088], [6.051, 6.814, 5.568], [7.061, 1.944, 10.785], [7.751, 3.126, 5.932], [6.745, 0.421, 11.208], [9.393, 1.833, 13.198], [3.999, 8.694, 12.842], [0.665, 5.849, 11.172], [1.903, 3.441, 7.018], [7.018, 4.363, 9.803], [0.908, 4.65, 6.495], [9.631, 4.557, 13.824], [3.792, 10.262, 12.279], [0.64, 10.018, 6.512], [0.274, 8.526, 6.021], [4.538, 0.976, 7.18], [0.184, 1.777, 9.809], [1.712, 7.989, 5.383], [7.817, 10.485, 12.339], [6.398, 9.603, 17.644], [2.277, 5.766, 22.126], [7.47, 5.844, 19.539], [10.25, 2.271, 21.919], [0.222, 2.269, 17.901], [2.278, 9.266, 22.129], [6.232, 2.46, 19.268], [3.65, 4.509, 20.06], [1.168, 9.016, 15.068], [0.231, 5.714, 19.588], [10.486, 2.853, 15.785], [3.743, 9.265, 23.526], [6.408, 0.522, 22.424], [7.523, 2.273, 22.127], [4.995, 5.771, 21.942], [6.408, 7.52, 22.425], [6.997, 6.017, 17.588], [5.038, 0.519, 23.899], [7.333, 6.254, 14.841], [7.854, 4.022, 23.943], [9.931, 8.885, 19.97], [3.654, 5.729, 18.621], [9.919, 7.31, 14.345], [7.52, 9.272, 22.129], [1.517, 7.946, 12.761], [3.743, 2.265, 23.526], [9.0, 2.27, 23.507], [10.292, 7.521, 23.874], [7.852, 0.523, 23.942], [10.249, 5.77, 21.919], [3.742, 5.765, 23.524], [4.995, 9.271, 21.943], [0.184, 5.912, 17.71], [9.938, 2.312, 19.755], [2.595, 7.515, 23.942], [6.358, 4.217, 20.254], [2.595, 4.015, 23.942], [5.039, 7.517, 23.899], [1.163, 0.516, 22.407], [2.55, 3.774, 13.499], [2.121, 9.81, 18.49], [1.163, 4.015, 22.404], [8.291, 1.611, 19.126], [2.595, 0.515, 23.947], [3.401, 6.572, 16.763], [9.0, 5.769, 23.507], [8.345, 6.12, 13.049], [1.93, 6.112, 15.603], [10.294, 4.017, 23.875], [1.023, 7.547, 20.255], [10.291, 0.52, 23.875], [5.039, 4.019, 23.9], [6.345, 7.395, 20.205], [4.996, 2.272, 21.943], [9.206, 4.273, 19.709], [1.583, 4.174, 20.211], [5.771, 9.319, 19.589], [9.064, 6.997, 19.744], [2.278, 2.264, 22.128], [6.718, 4.52, 16.016], [1.163, 7.516, 22.404], [8.999, 9.27, 23.507], [8.4, 10.17, 17.64], [7.522, 5.771, 22.127], [4.269, 2.927, 19.187], [2.624, 0.327, 16.992], [7.853, 7.52, 23.941], [6.408, 4.021, 22.425], [10.248, 9.27, 21.919], [0.694, 0.406, 20.121], [10.446, 9.361, 18.089], [4.539, 8.002, 15.941], [2.613, 3.359, 16.61], [3.519, 2.708, 16.279], [9.311, 1.165, 16.551], [1.084, 4.401, 14.776], [6.1, 0.65, 20.252], [4.884, 5.056, 15.657], [3.139, 9.704, 15.28], [3.864, 9.423, 19.284], [8.575, 8.639, 16.432], [2.218, 8.081, 17.436], [8.136, 9.488, 19.501], [4.437, 2.117, 15.905], [3.403, 0.495, 13.645], [10.173, 2.098, 16.728], [7.377, 3.44, 14.378], [2.082, 4.312, 11.261], [6.676, 7.748, 16.257], [6.652, 3.158, 17.469], [1.091, 2.55, 10.842], [0.162, 7.649, 16.474], [4.461, 4.586, 13.403]]}, "structure_after_r2SCAN": {"cell_angstrom": [10.5, 10.5, 29.0], "elements": "O Si Si Si O O O Si O O O O O O O Si O O Si Si O O Si O O Si O O Si O Si O Si O Si O O O Si O O O O O Si Si O O O Si O O O O Si O O Si O O O O O Si O Si O Si Si Si O O O O Hf O O O Hf Hf O Hf O Hf Hf O O Hf O O O O Hf O O O O Hf Hf O O O Hf O O Hf O O O O Hf O Hf Hf O O Hf Hf Hf O O O O O O O O O Hf O O Hf Hf Hf Hf O O O O Hf O O O O O C O Tm O O Tm O O O O O O C O Tm Tm O O Tm Tm", "tags": "000101011001010100111011011100010111100000010000100101010111101011000101121212111112222212121112122222221121222112121211212212111121221211222111111111111111111111111", "positions_angstrom": [[7.743, 0.365, 5.387], [9.655, 6.299, 8.006], [7.18, 1.645, 6.262], [10.16, 7.22, 10.694], [1.966, 5.513, 5.589], [2.719, 4.087, 9.439], [10.245, 7.582, 7.221], [2.178, 8.962, 10.055], [0.67, 8.391, 10.258], [6.762, 8.245, 5.192], [7.498, 1.3, 7.84], [10.421, 9.65, 13.013], [8.402, 5.485, 7.355], [5.35, 0.26, 11.626], [0.429, 5.288, 7.927], [9.572, 0.231, 12.188], [3.124, 0.401, 6.613], [3.268, 7.054, 7.351], [3.286, 7.495, 12.01], [8.991, 3.057, 13.201], [6.944, 5.862, 11.66], [9.973, 4.476, 5.635], [6.044, 5.107, 10.468], [3.721, 6.04, 12.365], [5.882, 6.712, 7.18], [0.69, 8.348, 13.565], [9.122, 7.653, 11.868], [7.181, 9.929, 9.904], [1.796, 0.036, 7.483], [5.55, 1.588, 6.062], [4.544, 6.226, 7.938], [3.185, 7.731, 10.408], [3.195, 3.532, 8.03], [9.228, 6.786, 9.452], [8.102, 3.102, 10.252], [10.037, 0.425, 10.641], [8.614, 3.749, 11.735], [1.057, 1.199, 8.378], [6.973, 10.341, 8.389], [4.412, 6.795, 5.053], [4.245, 4.676, 7.555], [9.366, 8.758, 5.201], [4.045, 2.17, 8.138], [5.159, 4.021, 11.287], [7.913, 9.271, 5.782], [8.308, 4.665, 5.958], [7.144, 5.593, 5.154], [2.264, 9.379, 8.529], [9.379, 2.625, 9.379], [2.872, 6.86, 5.773], [5.365, 10.351, 8.031], [5.156, 6.098, 9.5], [7.734, 9.245, 7.43], [2.737, 10.157, 11.063], [6.051, 6.814, 5.568], [7.212, 1.865, 10.785], [7.751, 3.126, 5.932], [6.892, 0.347, 11.196], [9.676, 1.637, 13.025], [4.197, 8.668, 12.722], [0.179, 5.799, 11.344], [1.903, 3.441, 7.018], [7.18, 4.242, 9.605], [0.908, 4.65, 6.495], [9.929, 4.306, 13.681], [3.926, 10.252, 12.194], [0.64, 10.018, 6.512], [0.274, 8.526, 6.021], [4.538, 0.976, 7.18], [0.21, 1.678, 9.746], [1.712, 7.989, 5.383], [7.969, 10.371, 12.311], [6.955, 9.378, 17.312], [2.91, 5.409, 21.744], [8.02, 5.509, 19.082], [10.884, 1.914, 21.537], [0.783, 1.795, 17.544], [2.911, 8.909, 21.746], [6.785, 2.146, 18.908], [4.23, 4.268, 19.726], [1.548, 8.889, 14.857], [0.832, 5.318, 19.134], [10.876, 2.604, 15.531], [4.377, 8.908, 23.144], [7.041, 0.165, 22.042], [8.156, 1.916, 21.745], [5.629, 5.414, 21.56], [7.041, 7.163, 22.042], [7.493, 5.827, 17.203], [5.672, 0.162, 23.517], [7.735, 5.93, 14.482], [8.487, 3.665, 23.561], [10.487, 8.467, 19.608], [4.192, 5.48, 18.306], [10.418, 7.04, 14.185], [8.154, 8.915, 21.747], [1.786, 7.794, 12.538], [4.377, 1.908, 23.144], [9.634, 1.913, 23.125], [10.926, 7.164, 23.492], [8.486, 0.166, 23.56], [10.882, 5.412, 21.537], [4.376, 5.408, 23.142], [5.628, 8.914, 21.561], [0.845, 5.446, 17.224], [10.546, 1.955, 19.383], [3.229, 7.158, 23.56], [7.018, 3.871, 19.904], [3.229, 3.658, 23.56], [5.672, 7.16, 23.517], [1.797, 0.158, 22.025], [2.585, 3.789, 13.28], [2.7, 9.585, 18.26], [1.797, 3.658, 22.022], [8.882, 1.268, 18.782], [3.228, 0.158, 23.565], [3.985, 6.359, 16.426], [9.634, 5.412, 23.124], [8.711, 5.88, 12.632], [2.525, 6.051, 15.252], [10.927, 3.66, 23.493], [1.601, 7.146, 19.879], [10.924, 0.163, 23.492], [5.672, 3.662, 23.518], [6.962, 7.032, 19.843], [5.63, 1.915, 21.561], [9.85, 3.903, 19.308], [2.186, 3.84, 19.841], [6.356, 8.981, 19.237], [9.674, 6.602, 19.226], [2.912, 1.907, 21.746], [7.112, 4.296, 15.678], [1.796, 7.159, 22.022], [9.633, 8.913, 23.125], [8.935, 9.881, 17.365], [8.156, 5.414, 21.745], [4.849, 2.684, 18.864], [3.224, 0.138, 16.812], [8.487, 7.163, 23.559], [7.041, 3.664, 22.043], [10.882, 8.913, 21.537], [1.383, 0.102, 19.816], [11.029, 9.101, 17.827], [5.099, 7.8, 15.643], [3.031, 3.103, 16.292], [3.979, 2.49, 16.002], [9.821, 0.796, 16.175], [1.297, 4.384, 14.767], [6.695, 0.305, 19.895], [5.253, 4.848, 15.422], [3.571, 9.459, 15.081], [4.451, 9.074, 18.99], [9.155, 8.326, 16.218], [2.783, 7.903, 17.119], [8.697, 9.107, 19.2], [4.963, 1.976, 15.666], [3.589, 0.447, 13.588], [10.657, 1.739, 16.39], [7.669, 3.112, 14.167], [1.85, 4.318, 11.213], [7.25, 7.532, 15.8], [7.252, 2.988, 17.212], [1.014, 2.51, 10.827], [0.743, 7.427, 16.236], [4.585, 4.397, 13.189]]}, "notes_on_the_results": {"known_limit": "Where our DFT code holds a lanthanide's 4f shell in the core, it uses pslibrary's PAW files with an added f projector. That projector was set by agreement with VASP, so a repeat in VASP isn't wholly independent. "}, "run_times": ["melt and quench of 2 cells with the learned potential PET-MAD, 64 runs (165 atoms): 2,733 to 6,020 s each on 4 vCPUs (AMD EPYC).", "r²SCAN relaxation in our DFT code, 126 runs (165 atoms): 150 to 1,183 s each on 16 vCPUs (AMD EPYC, Intel Xeon).", "HSE06 single point in our DFT code, 4 runs (165 atoms): 540 to 1,807 s each on 16 vCPUs (AMD EPYC, Intel Xeon)."]}